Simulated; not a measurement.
{"material": "amorphous SiO₂/largely crystalline HfO₂ with an oxide layer of 75% Sn and 25% Tc", "family": "dipole layers between amorphous silica and largely crystalline hafnia", "design": {"dopant": "Tc", "codopant": "Sn", "share": 75}, "added_cations_1e14_per_cm2": {"Sn": 5.44, "Tc": 1.81}, "method": "Learned potentials made this structure. NEP89 quenched the two films, and PET-MAD relaxed them, and then, with every mass set to 25 u, melted the middle of the stack at 5000 K, held it at 3200 K for 4.5 ps, cooled it to 1400 K in 9 ps and then to 100 K, and relaxed it. r²SCAN at 500 eV (PAW, Γ point, dipole correction) then relaxed it for up to 12 steps, towards 0.12 eV/Å. Atoms tagged 0 stayed where the potentials put them, and those tagged 2 moved as one body. The undoped stacks' and crystalline oxides' values were calculated beforehand in the DFT code, with the same PAW files. A threshold shift is the vacuum step of a blank, which is the same stack with a layer of HfO₂, less this stack's. In trials with Tc alone, no chain of bonds joined the silica to the hafnia in 8 of 11 cells. The shift of such a cell is that of two separate faces with the oxide between them, and not of a bonded gate stack.", "check_against_measurements": "This method missed its check: for six elements, differences between mean shifts were 0.32 V off, where 0.25 was allowed and predicting no change gives 0.44. That supports a large change's direction, and not its size. The other quantities are unchecked. No measured shift was compared for Sn. No measured shift was compared for Tc.", "limits": "There is no silicon channel, gate metal or fixed charge, and the layer was put at the interface by hand. The potentials have no explicit long-range electrostatics. PET-MAD's energies favour large dipoles more than r²SCAN's do, so it probably exaggerates differences between layers. The slab's free faces can set its gap. The melt's height is fixed by an assumed volume for each oxide, which the added thickness mostly repeats.", "note": "This is one small glass. Its step scatters from glass to glass by 0.6 to 1.2 V, depending on the layer, so only the mean of many is a prediction. A state's shares are as the DFT code divides it among the atoms, and another division would give other shares.", "zero_of_the_shifts": "The blank only adds HfO₂ to HfO₂, which should shift nothing, yet its vacuum step lies 0.26 ± 0.05 V from that of the stack with no layer, for an unknown cause. So the zero of these shifts is unsure by about that much, and those from the blank were mostly more negative than the measured ones.", "threshold_shift_of_all_cells_V": {"mean": 0.016, "standard_error": 0.079, "cells": 110, "mean_from_the_stack_with_no_layer": 0.303}, "r2SCAN": {"vacuum_step_hafnia_less_silica_eV": -0.127, "slab_gap_eV": 0.951, "highest_filled_state_shares": {"O": 0.96, "Si": 0.01, "Hf": 0.01, "Sn": 0.01, "Tc": 0.0}, "lowest_empty_state_shares": {"O": 0.5, "Si": 0.04, "Hf": 0.01, "Sn": 0.46, "Tc": 0.0}, "threshold_shift_V": -1.778, "largest_force_left_eV_per_angstrom": 0.902, "dopants": {"Sn": {"effective_coordination_number": 4.63, "oxygen_bond_angstrom": 2.005, "share_of_its_oxygens_on_Si": 0.42, "share_of_its_oxygens_on_Hf": 0.54}, "Tc": {"effective_coordination_number": 4.09, "oxygen_bond_angstrom": 1.732, "share_of_its_oxygens_on_Si": 0.0, "share_of_its_oxygens_on_Hf": 0.75}}, "Si_O_Si_bridges": 42, "oxygens_on_one_Si": 12, "O_O_bonds": 0}, "structure_from_the_learned_potentials": {"cell_angstrom": [10.5, 10.5, 30.0], "elements": "O O O O O Si O Si O O O O Si O Si O Si O Si O O O O Si O Si Si Si O Si O O O Si O Si Si O Si Si O O Si O O Si O Si O O O O O O O Si Si O O O O Si O O O O O O Si O O Si O Hf O O O O Hf Hf O O Hf O O Hf O O Hf O Hf O O O O O Hf O Hf O O O O O O O Hf O O O Hf Hf Hf O O Hf O Hf Hf O O O Hf Hf Hf O O O O O O Hf Hf Hf O O Hf O O O O O O Hf O Sn O Sn O O O Sn O O Tc O O O O O O Sn O O Tc O Sn O O Sn O", "tags": "000101110101011001100000000101101110000000101101110011000101111110111101122221211211221121212222121122221221211221121212221111222112111211111212111111111111111111111111111", "positions_angstrom": [[1.98, 3.914, 7.874], [7.871, 2.614, 7.992], [5.545, 5.747, 6.496], [4.629, 4.814, 13.445], [4.013, 0.08, 5.916], [1.098, 1.433, 15.862], [5.204, 7.787, 10.133], [0.572, 4.556, 11.612], [9.98, 6.447, 5.114], [7.708, 3.045, 12.485], [4.756, 4.007, 8.264], [7.057, 0.511, 12.061], [0.583, 4.335, 8.604], [6.992, 9.524, 9.982], [5.753, 8.986, 13.976], [0.914, 9.46, 8.853], [7.845, 2.907, 6.377], [1.551, 5.448, 12.492], [2.269, 10.149, 9.438], [8.814, 4.104, 5.856], [8.344, 1.584, 5.541], [6.611, 7.559, 8.173], [1.002, 4.284, 5.46], [5.262, 9.753, 6.532], [1.362, 9.98, 6.34], [8.335, 0.04, 6.064], [10.143, 5.045, 5.954], [8.269, 1.574, 12.092], [5.351, 8.254, 5.908], [5.28, 5.442, 12.112], [9.312, 0.969, 13.207], [2.798, 0.661, 8.167], [9.56, 4.849, 12.128], [7.417, 9.486, 11.569], [7.723, 5.56, 17.724], [9.176, 7.733, 5.752], [5.084, 4.227, 6.694], [10.095, 8.07, 7.049], [2.203, 3.553, 6.286], [0.196, 9.522, 7.405], [6.27, 3.27, 6.126], [4.989, 9.603, 8.119], [2.41, 2.244, 11.266], [9.394, 0.018, 7.319], [8.802, 1.676, 10.521], [4.001, 4.453, 9.626], [2.123, 1.965, 5.981], [3.719, 7.33, 10.424], [8.972, 9.11, 11.585], [5.145, 4.576, 10.754], [6.756, 10.362, 6.403], [8.835, 9.25, 5.135], [2.902, 8.738, 10.115], [6.577, 8.565, 12.618], [10.26, 2.956, 8.776], [2.582, 0.539, 6.568], [6.294, 7.138, 6.626], [2.127, 0.744, 10.634], [7.734, 7.048, 5.945], [9.758, 8.953, 14.461], [8.126, 4.139, 10.104], [8.041, 4.448, 11.722], [6.923, 5.553, 12.172], [3.329, 5.985, 9.54], [0.992, 2.966, 11.677], [10.331, 5.324, 7.557], [3.052, 3.247, 10.153], [0.697, 5.036, 10.046], [8.734, 2.812, 9.357], [1.014, 3.814, 18.75], [3.7, 4.014, 5.878], [5.965, 8.7, 9.093], [0.4, 9.477, 18.738], [1.79, 7.381, 23.358], [5.287, 0.698, 24.886], [0.039, 1.012, 23.06], [5.286, 3.506, 24.824], [7.011, 2.984, 18.604], [8.79, 2.131, 23.353], [5.65, 0.47, 17.066], [9.395, 3.558, 16.983], [1.787, 0.699, 24.881], [2.644, 9.97, 18.06], [10.139, 0.824, 16.16], [5.291, 8.759, 24.832], [5.291, 7.382, 23.362], [4.87, 6.325, 17.322], [1.815, 2.122, 21.157], [3.54, 10.047, 24.457], [1.744, 7.802, 21.196], [0.041, 10.049, 24.456], [10.062, 7.122, 19.082], [3.539, 1.013, 23.066], [8.79, 5.946, 24.883], [5.285, 5.945, 24.886], [7.044, 8.79, 22.881], [3.744, 1.452, 20.416], [0.039, 6.265, 23.064], [8.899, 0.17, 18.438], [5.367, 7.739, 21.196], [1.788, 5.945, 24.879], [3.539, 6.266, 23.063], [1.786, 3.506, 24.818], [7.039, 6.266, 23.07], [4.819, 1.614, 15.663], [3.533, 3.535, 22.868], [0.037, 4.795, 24.448], [7.679, 0.949, 16.8], [0.039, 8.786, 22.878], [9.014, 4.436, 20.216], [0.014, 2.939, 20.433], [3.536, 4.795, 24.45], [5.288, 2.131, 23.357], [8.692, 2.228, 21.281], [3.942, 8.259, 18.952], [7.041, 10.048, 24.462], [4.984, 10.28, 20.974], [1.788, 2.13, 23.35], [6.797, 9.312, 20.63], [1.793, 8.757, 24.827], [8.788, 3.507, 24.822], [0.034, 3.536, 22.865], [1.114, 4.619, 16.813], [5.312, 6.711, 19.142], [3.782, 7.559, 16.131], [8.82, 9.851, 20.404], [7.038, 3.54, 22.871], [7.04, 1.016, 23.072], [8.791, 8.758, 24.835], [6.903, 3.728, 15.833], [1.95, 8.374, 16.941], [7.038, 4.796, 24.455], [7.135, 3.401, 20.743], [3.558, 8.722, 20.843], [8.849, 7.399, 21.278], [8.794, 0.7, 24.883], [10.433, 8.565, 20.572], [3.491, 3.414, 19.439], [4.086, 6.687, 11.931], [9.922, 1.692, 19.068], [5.315, 7.695, 14.818], [3.548, 8.789, 22.876], [3.796, 5.847, 20.331], [8.791, 7.385, 23.363], [6.55, 5.276, 20.148], [2.916, 5.762, 13.828], [1.828, 0.717, 14.57], [8.618, 10.32, 15.318], [3.398, 2.121, 12.524], [8.904, 9.069, 17.031], [1.968, 1.04, 17.168], [3.733, 1.057, 14.142], [1.397, 4.851, 20.991], [6.839, 10.444, 18.918], [7.752, 3.878, 17.255], [2.702, 7.576, 14.429], [2.23, 5.862, 18.314], [4.258, 0.933, 18.535], [7.053, 7.775, 19.234], [1.124, 3.032, 15.634], [2.512, 10.287, 20.109], [0.022, 7.932, 17.221], [4.289, 9.51, 16.706], [10.435, 6.13, 16.442], [2.51, 4.828, 19.704], [5.423, 2.384, 21.169], [8.363, 6.235, 19.704], [6.656, 9.916, 15.021], [4.505, 9.907, 13.478], [0.029, 9.703, 12.766], [2.7, 5.327, 15.777]]}, "structure_after_r2SCAN": {"cell_angstrom": [10.5, 10.5, 30.0], "elements": "O O O O O Si O Si O O O O Si O Si O Si O Si O O O O Si O Si Si Si O Si O O O Si O Si Si O Si Si O O Si O O Si O Si O O O O O O O Si Si O O O O Si O O O O O O Si O O Si O Hf O O O O Hf Hf O O Hf O O Hf O O Hf O Hf O O O O O Hf O Hf O O O O O O O Hf O O O Hf Hf Hf O O Hf O Hf Hf O O O Hf Hf Hf O O O O O O Hf Hf Hf O O Hf O O O O O O Hf O Sn O Sn O O O Sn O O Tc O O O O O O Sn O O Tc O Sn O O Sn O", "tags": "000101110101011001100000000101101110000000101101110011000101111110111101122221211211221121212222121122221221211221121212221111222112111211111212111111111111111111111111111", "positions_angstrom": [[1.98, 3.914, 7.874], [7.871, 2.614, 7.992], [5.545, 5.747, 6.496], [4.719, 4.936, 13.413], [4.013, 0.08, 5.916], [0.918, 1.655, 15.297], [5.234, 7.885, 10.158], [0.56, 4.559, 11.586], [9.98, 6.447, 5.114], [7.442, 3.336, 12.323], [4.756, 4.007, 8.264], [6.927, 0.714, 11.911], [0.583, 4.335, 8.604], [7.081, 9.571, 9.894], [5.736, 9.147, 13.79], [0.914, 9.46, 8.853], [7.845, 2.907, 6.377], [1.606, 5.362, 12.452], [2.259, 10.17, 9.429], [8.814, 4.104, 5.856], [8.344, 1.584, 5.541], [6.611, 7.559, 8.173], [1.002, 4.284, 5.46], [5.262, 9.753, 6.532], [1.362, 9.98, 6.34], [8.335, 0.04, 6.064], [10.143, 5.045, 5.954], [8.022, 1.878, 12.016], [5.351, 8.254, 5.908], [5.315, 5.542, 12.054], [9.05, 1.405, 13.214], [2.798, 0.661, 8.167], [9.544, 4.893, 12.087], [7.485, 9.739, 11.457], [7.684, 6.019, 17.372], [9.176, 7.733, 5.752], [5.084, 4.227, 6.694], [10.095, 8.07, 7.049], [2.203, 3.553, 6.286], [0.196, 9.522, 7.405], [6.27, 3.27, 6.126], [4.989, 9.603, 8.119], [2.373, 2.281, 11.253], [9.394, 0.018, 7.319], [8.724, 1.883, 10.538], [4.006, 4.473, 9.618], [2.123, 1.965, 5.981], [3.744, 7.382, 10.371], [9.151, 9.675, 11.404], [5.15, 4.603, 10.746], [6.756, 10.362, 6.403], [8.835, 9.25, 5.135], [2.903, 8.769, 10.096], [6.742, 8.767, 12.522], [10.26, 2.956, 8.776], [2.582, 0.539, 6.568], [6.294, 7.138, 6.626], [2.056, 0.747, 10.653], [7.734, 7.048, 5.945], [9.693, 9.275, 14.232], [8.165, 4.34, 9.972], [8.014, 4.679, 11.58], [6.937, 5.834, 11.986], [3.375, 6.027, 9.495], [0.912, 2.947, 11.608], [10.331, 5.324, 7.557], [3.038, 3.275, 10.151], [0.7, 5.054, 10.03], [8.722, 2.942, 9.315], [0.932, 4.11, 18.347], [3.7, 4.014, 5.878], [6.001, 8.73, 9.073], [0.37, 9.9, 18.357], [1.682, 7.855, 23.01], [5.179, 1.172, 24.538], [-0.069, 1.486, 22.711], [5.178, 3.979, 24.476], [6.929, 3.441, 18.235], [8.682, 2.605, 23.005], [5.592, 0.79, 16.837], [9.287, 3.952, 16.568], [1.679, 1.172, 24.533], [2.57, 10.315, 17.695], [10.101, 1.01, 15.952], [5.183, 9.232, 24.484], [5.182, 7.856, 23.014], [4.78, 6.647, 17.11], [1.711, 2.585, 20.806], [3.432, 10.521, 24.109], [1.654, 8.274, 20.852], [-0.067, 10.523, 24.107], [10.0, 7.545, 18.795], [3.431, 1.487, 22.718], [8.682, 6.42, 24.535], [5.177, 6.419, 24.537], [6.935, 9.264, 22.532], [3.609, 1.946, 20.063], [-0.069, 6.739, 22.715], [8.856, 0.579, 18.176], [5.239, 8.223, 20.838], [1.68, 6.419, 24.531], [3.431, 6.739, 22.715], [1.678, 3.979, 24.47], [6.931, 6.74, 22.722], [4.895, 1.912, 15.33], [3.425, 4.009, 22.52], [-0.071, 5.268, 24.1], [7.61, 1.319, 16.515], [-0.069, 9.259, 22.529], [8.906, 4.874, 19.816], [-0.088, 3.408, 20.097], [3.427, 5.269, 24.101], [5.18, 2.605, 23.008], [8.576, 2.69, 20.918], [3.752, 8.705, 18.599], [6.933, 10.522, 24.113], [4.873, 10.76, 20.616], [1.68, 2.604, 23.002], [6.695, 9.781, 20.349], [1.684, 9.23, 24.479], [8.68, 3.981, 24.474], [-0.074, 4.01, 22.517], [0.917, 4.846, 16.464], [5.227, 7.144, 18.903], [3.725, 7.836, 15.917], [8.748, 10.292, 20.088], [6.929, 4.013, 22.522], [6.931, 1.49, 22.724], [8.683, 9.231, 24.487], [6.75, 4.189, 15.51], [1.874, 8.719, 16.583], [6.929, 5.27, 24.106], [7.023, 3.844, 20.416], [3.44, 9.24, 20.516], [8.765, 7.851, 20.937], [8.686, 1.173, 24.535], [10.354, 9.01, 20.275], [3.383, 3.848, 19.035], [4.092, 6.746, 11.87], [9.865, 2.098, 18.739], [5.265, 7.85, 14.589], [3.44, 9.263, 22.528], [3.657, 6.296, 19.99], [8.682, 7.858, 23.015], [6.455, 5.731, 19.824], [2.974, 5.851, 13.729], [1.336, 0.819, 13.761], [8.466, 10.538, 15.211], [3.352, 2.198, 12.522], [8.784, 9.334, 16.82], [2.29, 1.075, 16.014], [3.624, 1.092, 14.126], [1.209, 5.315, 20.535], [6.755, 10.913, 18.643], [7.656, 4.343, 16.894], [2.661, 7.695, 14.193], [2.008, 6.277, 17.943], [4.086, 1.325, 18.139], [6.951, 8.243, 18.932], [0.948, 3.241, 15.151], [2.386, 10.764, 19.718], [-0.032, 8.252, 16.945], [4.28, 9.801, 16.373], [10.373, 6.474, 16.123], [2.4, 5.277, 19.312], [5.304, 2.85, 20.796], [8.273, 6.691, 19.371], [6.568, 10.117, 14.835], [4.455, 10.039, 13.269], [-0.158, 10.397, 12.802], [2.638, 5.431, 15.611]]}, "run_times": ["melt and quench of 2 cells with the learned potential PET-MAD, 64 runs (171 atoms): 4,347 to 7,940 s each on 4 vCPUs (AMD EPYC).", "r²SCAN relaxation, 126 runs (171 atoms): 133 to 1,594 s each on 16 vCPUs (AMD EPYC, Intel Xeon).", "HSE06 single point, 4 runs (171 atoms): 742 to 1,314 s each on 16 vCPUs (AMD EPYC)."]}